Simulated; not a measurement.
{"material": "amorphous Ge₂₉Ga₂₈Te₂₆Se₁₇", "family": "infrared chalcogenide glasses", "design": {"base": "Ge", "second": "Se", "second_percent": 17, "third": "Te", "third_percent": 26, "fourth": "Ga", "fourth_percent": 28}, "nominal_atomic_percent": {"Ga": 28.0, "Ge": 29.0, "Se": 17.0, "Te": 26.0}, "method": "A learned potential (a NEP) cooled 6 melts of about 100 atoms (starting temperature 1200 K) at 0.7 K/ps, under 0.3 GPa, and another, PET-MAD, annealed them. r²SCAN+rVV10 then relaxed each glass's atoms and volume at 0 K. The melts were cooled under a load, which was chosen to bring six trial glasses near their measured densities. So fast a quench leaves more disorder than a real glass has, and the composition may really crystallise or unmix. VASP then calculated the cells in r²SCAN+rVV10 at one k-point, without spin. A cell counts as relaxed if no force is over 0.15 eV/Å. A learned potential proposes how the ions follow a strain or a field, and directions in which it slides are pinned. That can leave one cell's modulus a fifth too high. The moduli are Voigt's averages, an upper bound. Neighbours are counted within 0.4 Å of the sum of their covalent radii but not across four-membered rings, and their means are over the atoms. The mean bond length averages each kind of bond's median. The formation energy is from the elements' crystals and molecules, whose runs had their own cutoff and k-meshes, with no correction. The electrons' responses are plain r²SCAN's. The spectrum is of independent electrons on a finer mesh, with the empty bands raised by HSE06's shift. Tauc's line is fitted where α is 100,000 to 400,000 per cm. The index is at 1550 nm, from that spectrum alone. The index leaves out the defects' absorption, below the Tauc gap or under 0.25 eV in r²SCAN. A nearly gapless cell's index can be a fifth from the others'.", "check_against_measurements": {"summary": "Against measurements on chalcogenide films and glasses, this method's mean error, and its root-mean-square error in a change, were: density 3% low and 4% (32 cases, and 1 with no value); Young's modulus 14% low and 20% (32 cases); index 7% high and 11% (18 cases); dielectric constant κ 4% high and 24% (8 cases, and 2 with no value); Tauc gap 22% low and 29% (27 cases). Over amorphous materials of all sorts, they were 1% high and 2% for 50 bond lengths, and 1% high and 13% for 53 coordination numbers. Between like materials the Tauc gap did no better than predicting no change. There were too few cases to judge dielectric constant κ. No formation energy or thermal conductivity was compared.", "properties": {"density": {"bar": "met", "least_change_taken_as_resolved": "10%"}, "Young's modulus": {"bar": "missed, with an error in a change of 20%, against a bar of 13% and 44% for predicting no change", "least_change_taken_as_resolved": "22%"}, "refractive index": {"bar": "missed, with an error in a change of 11%, against a bar of 3.5% and 22% for predicting no change", "least_change_taken_as_resolved": "13%"}, "mean bond length": {"bar": "missed, with an error in a change of 2.7% among films, against a bar of 2% and 22% for predicting no change", "least_change_taken_as_resolved": "4%"}, "mean coordination number": {"bar": "missed, with an error in a change of 13% (15% among films), against a bar of 10% and 69% for predicting no change", "least_change_taken_as_resolved": "17%"}}, "failed": {"Tauc gap, between like materials": "an error in a change of 29%, against a bar of 9% and 24% for predicting no change"}}, "remarks": ["Tauc's line is fitted to the cells' mean r²SCAN spectrum of independent electrons, raised by that much, where α is 100,000 to 400,000 cm⁻¹."], "density_g_per_cm3": {"mean": 5.186, "standard_error": 0.033, "cells": 6}, "youngs_modulus_gpa": {"mean": 43.066, "standard_error": 1.509, "cells": 6}, "refractive_index": {"mean": 3.677, "standard_error": 0.05, "cells": 4}, "static_dielectric_constant": {"mean": 17.234, "standard_error": 0.41, "cells": 4}, "tauc_gap_ev": {"mean": 0.885, "standard_error": 0.034, "cells": 4}, "mean_coordination": {"mean": 3.397, "standard_error": 0.008, "cells": 6}, "mean_bond_length_angstrom": {"mean": 2.561, "standard_error": 0.003, "cells": 6}, "formation_energy_ev_per_atom": {"mean": -0.194, "standard_error": 0.006, "cells": 6}, "reuss_lower_bound_on_youngs_modulus_gpa": 41.736, "neighbours": {"Ga": {"Ga": {"number": 0.095, "median_distance_angstrom": 2.484}, "Ge": {"number": 0.97, "median_distance_angstrom": 2.473}, "Se": {"number": 1.238, "median_distance_angstrom": 2.467}, "Te": {"number": 1.661, "median_distance_angstrom": 2.678}}, "Ge": {"Ga": {"number": 0.937, "median_distance_angstrom": 2.473}, "Ge": {"number": 1.655, "median_distance_angstrom": 2.483}, "Se": {"number": 0.374, "median_distance_angstrom": 2.468}, "Te": {"number": 0.874, "median_distance_angstrom": 2.686}}, "Se": {"Ga": {"number": 2.039, "median_distance_angstrom": 2.467}, "Ge": {"number": 0.637, "median_distance_angstrom": 2.468}}, "Te": {"Ga": {"number": 1.788, "median_distance_angstrom": 2.678}, "Ge": {"number": 0.974, "median_distance_angstrom": 2.686}}}, "spectrum": {"note": "Near and below the gap it includes the defect states that so fast a quench leaves.", "photon_energy_ev": [0.4, 0.9, 1.4, 1.9, 2.4, 2.9, 3.4, 3.9], "epsilon_2": [0.01, 1.545, 3.634, 6.422, 8.999, 11.56, 12.607, 13.4]}, "notes_on_the_results": {"remarks": ["HSE06's highest filled and lowest empty levels at Γ, which may be a defect's, lie 1.04, 0.69, 0.85, 0.86 eV apart in the cells. It puts the six levels on each side of the gap 0.35 eV further apart, on average, than r²SCAN does.", "The cells' own indices are 3.589, 3.816, 3.642, 3.656, and those cells' mean density is 5.144 g/cm³."]}, "run_times": ["melt and quench on a learned NEP in LAMMPS, and an anneal on PET-MAD-S 1.6, 6 runs (100 atoms): 732 to 769 s each on 4 vCPUs (Intel Xeon).", "r²SCAN+rVV10 relaxation in VASP, 6 runs (100 atoms): 334 to 838 s each on 16 vCPUs (AMD EPYC, Intel Xeon).", "r²SCAN response to a field in VASP, 4 runs (100 atoms): 1,175 to 3,527 s each on 16 vCPUs (AMD EPYC, Intel Xeon).", "r²SCAN+rVV10 force constants in VASP, 4 runs (100 atoms): 384 to 663 s each on 16 vCPUs (AMD EPYC, Intel Xeon).", "r²SCAN+rVV10 elastic constants in VASP, 6 runs (100 atoms): 574 to 1,224 s each on 16 vCPUs (AMD EPYC, Intel Xeon).", "HSE06 levels in VASP, 4 runs (100 atoms): 216 to 311 s each on 16 vCPUs (AMD EPYC).", "r²SCAN optical spectrum in VASP, 4 runs (100 atoms): 326 to 616 s each on 16 vCPUs (AMD EPYC, Intel Xeon)."]}